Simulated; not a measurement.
{"formula": "LaLuO3", "space_group": "Pnma", "property": "barrier to an ion's migration", "of": {"ion": "La", "charge": 3, "mechanism": "vacancy", "path": "the easiest"}, "method": {"name": "HSE06 in a supercell, on paths from nudged elastic bands in the learned potential PET-MAD", "program": "The DFT code, with UPET 0.3.1 and ASE 3.30 for the paths", "known_error": "In our tests on 21 barriers of charged defects in insulators, nearly all of them vacancies, HSE06 missed the measured one by 0.16 eV on average and was too low in 17, where r²SCAN missed by 0.13 eV; none of those had a charge of over 2, for which supercells err more; the highest of those barriers is about 2.7 eV."}, "notes": ["The barrier is the least energy, above the lowest form of one isolated vacancy, at which the hops that were found join into an endless path. The energy to make the vacancy, its binding to other defects, and zero-point motion are left out.", "The supercell has 80 atoms and repeats every 11.6 Å, with the crystal's lattice held. The vacancy is made by removing La³⁺, against a uniform background charge, so no polaron goes with it. A real vacancy may take a lower charge than that. The lattice is r²SCAN's, and HSE06's own could give another barrier. The potential has no notion of charge, so its own energies may be those of another charge.", "The potential's own values and the size corrections come from structures that the learned potential PET-MAD relaxed and DFT didn't. The potential was trained on r²SCAN, and has no notion of charge.", "Each energy has its own size correction, for the strain between the defect and its periodic copies, which the potential finds in a cell of 320 atoms. By a sum over point charges, the charge's interaction with its copies makes the barrier too high by about 1.7 eV divided by the static permittivity, which wasn't calculated.", "HSE06 samples the supercell's whole zone with one special k-point.", "Fixed settings of the search for hops, unless a run says otherwise: BFGS relaxes the defect's forms to 0.015 eV/Å or for 150 steps, whichever comes first. A band starts with 5 to 9 images between its ends, and has springs of 1 eV/Å² and the improved tangent. FIRE moves it to 0.3 eV/Å or for 25 steps, and then, with its top image climbing and looser limits for the others, to 0.04 eV/Å or for 80 steps. A band that passes a resting place is split there. A top image that hasn't settled is then moved on its own, by BFGS. A hop is given up if its ends relax to other places, if over 0.12 eV/Å is left on its top image, or if an atom jumps over 2.2 Å between images. In a larger cell BFGS relaxes each form and saddle to 0.01 eV/Å or for 110 steps, with a saddle kept from moving along its band. Any band still running 120 minutes into the search is stopped, and so is any relaxation at 180 minutes.", "Fixed settings of DFT's correction of a hop: it takes up to 10 quasi-Newton steps, which start from the potential's force constants and move no atom over 0.2 Å. They end once the next is predicted to change the energy by under 0.02 eV, or 0.06 after the last that is allowed, and that change is added. A saddle whose first forces reach 0.15 eV/Å (rms) is also tested by a step off it, if any step is left. HSE06 takes its own such steps after the semilocal functional's, from that one's geometry and force constants wherever it has settled the cell.", "The remaining notes are on the crystal's structure and ground state.", "The gap in r²SCAN is typically 20 to 30% too narrow, by our tests."], "caution": "Some of these results are doubtful; see the notes after them.", "values": {"barrier_eV": 3.24, "path_crosses_the_crystal": "along a", "hops_calculated_in_DFT": [{"between": "two La sites", "length_Å": 4.3, "direction": "along ⟨101⟩", "saddle_above_the_lowest_form_eV": 3.24}, {"between": "two La sites", "length_Å": 4.23, "saddle_above_the_lowest_form_eV": 3.31}, {"between": "two La sites", "length_Å": 4.07, "direction": "along ⟨101⟩", "saddle_above_the_lowest_form_eV": 3.54}], "neighbours_of_the_moving_ion": {"at_the_limiting_saddle": "4 O at 2.17 to 2.43 Å, 1 more O at 3.14 Å and 4 Lu at 3.15 to 3.29 Å", "nearest_other_atom_there": "O at 3.15 Å", "nearest_O_there_had_they_not_moved": "1.64 to 2.64 Å", "nearest_O_when_it_is_on_its_lattice_site": "6 at 2.37 to 2.76 Å"}, "size_correction_in_the_barrier_eV": 0.07, "by_the_learned_potential_alone": {"barrier_eV": 3.01, "energies_along_the_limiting_hop_without_size_correction_eV": [0.02, 0.26, 1.59, 2.94, 2.0, 1.2, 0.77, 0.39, 0.01], "limiting_hop_bows_by_Å": 0.5}}, "structure": {"cell": {"a": 6.009, "b": 8.373, "c": 5.818}, "sites": [["La", "4c", 0.0491, 0.25, 0.4856], ["Lu", "4a", 0, 0, 0], ["O", "4c", 0.4498, 0.25, 0.62], ["O", "8d", 0.1963, 0.5637, 0.6947]], "relaxed_in": "r²SCAN", "starting_structure": "a calculated one from the Materials Project"}, "ground_state": {"method": "r²SCAN", "program": "dft", "energy_above_hull_meV_per_atom": 0, "magnetic_order": "none"}, "notes_on_the_results": {"notes": ["For comparison, r²SCAN by the DFT code puts the limiting saddle 3.23 eV above the same form of the vacancy, with the same correction for the cell's size, where HSE06 has 3.24.", "On the vacancy as r²SCAN had relaxed it, HSE06 found forces of 0.12 eV/Å (rms), and took 1 step, which moved atoms by up to 0.04 Å. On the saddle as r²SCAN had relaxed it, HSE06 found forces of 0.12 eV/Å (rms), and took 1 step, which moved atoms by up to 0.05 Å.", "HSE06's barrier was sought only for the easiest path. In the semilocal functional, the easiest path takes 3.23 eV, and joining hops into one network in all three directions takes 3.29 eV, by a calculation that rests partly on structures which only the potential relaxed.", "The potential's own barrier is rough, as any over 3 eV is, since a potential learns few cells that are so squeezed.", "In the supercell the potential has 2.94 eV for the saddle that limits its own easiest path, and on the same structures, with no atom moved, a second potential, PET-OMat, has 3.00 eV.", "The search follows a limited number of forms and hops, and can miss a lower path. Of 6 candidate hops, 3 were followed to a saddle."]}, "run_times": {"this_property": ["HSE06 single point, 9 runs: from 16 s (20 atoms, 18 k-points) to 83 s (79 atoms, 1 k-point, charged cell) on 16 vCPUs (AMD EPYC), summing to 9.3 min.", "r²SCAN single point, 9 runs: from 12 s (20 atoms, 18 k-points) to 69 s (79 atoms, 1 k-point, charged cell) on 4 vCPUs, summing to 6.4 min.", "The learned potential PET-MAD, relaxations and nudged elastic bands for a vacancy's hops (79 atoms, at least 3 paths, minima and saddles relaxed again with 319 atoms): 4.3 min on 16 vCPUs (AMD EPYC).", "The learned potential PET-MAD, finite-difference Hessian to precondition DFT's steps, 4 runs (79 atoms): 55 to 88 s each on 4 vCPUs, summing to 5.1 min.", "Together these used 4.4 vCPU-hours."]}}